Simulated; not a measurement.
{"formula": "CaNi4SbP2", "space_group": "P4/mmm", "property": "relaxed structure and formation energy", "method": {"name": "r²SCAN", "program": "dft", "known_error": "On compounds other than oxides and halides in our tests, it missed measured formation enthalpies by 0.06 eV per atom and volumes by 1.6% on average. Its competing phases and elements may have used any of our builds. Put on one zero, their energies agreed within 0.13 meV per atom in nine of ten, but about one magnetic run in fifty ended in another state."}, "notes": ["A learned potential took the relaxation's first steps, and DFT finished it. No distortion of lower symmetry was looked for, except any that an order of spins or orbitals brings, so the crystal may be unstable against one.", "The values with spin–orbit coupling rest on a further run, with no atom moved. All the others leave it out.", "The hull is built from a list of measured and predicted phases of these elements, in the same method. Most of those were relaxed by a learned potential and then loosely by DFT, which in a few left the potential's cell as it was.", "In our tests the cohesive energies of 22 transition metals missed by 0.4 eV per atom on average, and a compound carries its elements' errors in proportion.", "The states at the Fermi level are averaged over about 0.1 eV.", "Our list of phases has no other structure of this formula, so none was compared."], "structure": {"cell": {"a": 3.926, "c": 7.708}, "sites": [["Ca", "1a", 0, 0, 0], ["Ni", "4i", 0, 0.5, 0.2911], ["Sb", "1b", 0, 0, 0.5], ["P", "2h", 0.5, 0.5, 0.1538]], "relaxed_in": "r²SCAN", "before_relaxation": {"source": "a calculated one from the Alexandria database", "space_group": "P4/mmm", "cell": {"a": 3.954, "c": 7.773}, "sites": [["Ca", "1a", 0, 0, 0], ["Ni", "4i", 0, 0.5, 0.2902], ["Sb", "1b", 0, 0, 0.5], ["P", "2h", 0.5, 0.5, 0.152]]}}, "values": {"formation_energy_eV_per_atom": -0.59, "energy_above_hull_meV_per_atom": 121, "cohesive_energy_eV_per_atom": 4.34, "band_gap_eV": 0.0, "states_at_fermi_level_per_eV_per_atom": 0.65, "unenhanced_sommerfeld_coefficient_mJ_per_K2_per_mol_of_atoms": 1.54, "density_g_per_cm3": 6.41, "volume_Å3_per_atom": 14.85, "magnetic_order": "none", "formation_energy_with_spin_orbit_eV_per_atom": -0.589, "band_gap_with_spin_orbit_eV": 0.0, "states_at_fermi_level_with_spin_orbit_per_eV_per_atom": 0.65, "dimensions_of_bonding": 3, "is_polar": false, "nearest_neighbours_Å": {"Ni–P": 2.23, "Ni–Sb": 2.54, "Ca–Ni": 2.98}, "neighbours": {"Ca": "8 Ni at 2.98 Å and 8 P at 3.02 Å", "Ni": "2 P at 2.23 Å (123° apart), 2 Sb at 2.54 Å, 4 Ni at 2.78 Å and 2 Ca at 2.98 Å", "Sb": "8 Ni at 2.54 Å [cube]", "P": "4 Ni at 2.23 Å, 1 P at 2.37 Å and 4 Ca at 3.02 Å"}, "shortest_distances_of_other_pairs_Å": {"Ca–Sb": 3.85, "Ca–Ca": 3.93, "Sb–Sb": 3.93}, "lowest_mixture_of_other_formulas": [{"formula": "CaNi5P3", "space_group": "Cmcm", "share_of_atoms": 0.75, "formation_energy_eV_per_atom": -0.77, "structure_is_by_analogy": true}, {"formula": "NiSb", "space_group": "P6_3/mmc", "share_of_atoms": 0.167, "formation_energy_eV_per_atom": -0.255, "structure_is_from": "the Materials Project"}, {"formula": "CaSb", "space_group": "P-62m", "share_of_atoms": 0.083, "formation_energy_eV_per_atom": -1.098, "structure_is_by_analogy": true}], "energy_above_that_mixture_meV_per_atom": 121}, "notes_on_the_results": {"notes": ["Through its 8 P, Ca shares faces with 4 Ca, and edges with 4 Ca. That count leaves out Ni and Sb.", "The formation energy is relative to fcc Ca, ferromagnetic fcc Ni, rhombohedral Sb and black P (measured enthalpies usually start from red P or else from white P, which lies higher).", "No lower state came from starting with parallel or opposed spins."]}, "run_times": {"relaxation_and_ground_state": ["The learned potential PET-OMat, first guess at the structure, which DFT may not use (8 atoms): 12 s on 4 vCPUs (AMD EPYC).", "r²SCAN single point, 11 runs: from 10 s (8 atoms, 294 k-points, light settings) to 28 s (16 atoms, 196 k-points, spin-polarised, light settings) on 4 vCPUs (Intel Xeon), summing to 3.4 min.", "r²SCAN single point (16 atoms, 147 k-points, spin-polarised, light settings): 13 s on 16 vCPUs (AMD EPYC).", "r²SCAN relaxation (8 atoms, 300 k-points, 6 steps): 30 s on 4 vCPUs (Intel Xeon).", "r²SCAN relaxation (8 atoms, 810 k-points, 7 steps): 21 s on 16 vCPUs (Intel Xeon).", "r²SCAN single point with band energies (8 atoms, 384 k-points, bands at 175 k-points): 20 s on 4 vCPUs (Intel Xeon).", "r²SCAN single point with density of states (8 atoms, 144 k-points, 1,152-point k-mesh for the density of states): 19 s on 4 vCPUs (Intel Xeon).", "r²SCAN+SOC single point with density of states (8 atoms, 144 k-points, 1,152-point k-mesh for the density of states): 20 s on 16 vCPUs (Intel Xeon).", "Together these used 33 vCPU-minutes."]}}